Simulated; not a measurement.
{"formula": "LuNi2Al3", "space_group": "P6/mmm", "property": "Bader charges", "method": {"name": "r²SCAN, with Bader's analysis of the density", "program": "our DFT code", "known_error": "In our tests on over 100 crystals, our DFT code's and VASP's mean charges of an element differed by 0.01 e in the median, and by about 0.3 e at most, in perchlorates, where our DFT code's match a calculation with all the electrons."}, "notes": ["A Bader charge is not an oxidation state: in a salt it's usually smaller, and in an alloy it also counts how the atoms share the space.", "Our own script averages the atoms' charges, and gives any maximum of the density on a bond between two like atoms of a non-metal or metalloid to those atoms.", "Electrons between the atoms, as in an electride, count as an atom's unless the density has a maximum there."], "caution": "The crystal's structure or ground state is in some doubt; see the notes after the results.", "values": {"mean_charges_e": {"Lu": 1.63, "Ni": -2.66, "Al": 1.23}, "mean_basin_volumes_Å3": {"Lu": 14.9, "Ni": 23.4, "Al": 9.9}}, "structure": {"cell": {"a": 8.862, "c": 4.031}, "sites": [["Lu", "1a", 0, 0, 0], ["Lu", "2d", "1/3", "2/3", 0.5], ["Ni", "6l", 0.1808, 0.3616, 0], ["Al", "3f", 0.5, 0, 0], ["Al", "6k", 0.2985, 0, 0.5]], "relaxed_in": "r²SCAN", "starting_structure": "a calculated one from the Materials Project"}, "ground_state": {"method": "r²SCAN", "program": "our DFT code", "energy_above_hull_meV_per_atom": 2, "magnetic_order": "none"}, "notes_on_the_results": {"notes": ["The remaining notes are on the crystal's structure and ground state.", "Learned potentials relaxed some other structures of this formula and put them higher, and DFT didn't calculate them, so one may still be lower."]}, "run_times": {"this_property": ["Our DFT code, r²SCAN single point with Bader charges (18 atoms, 432 k-points): 1.8 min on 4 vCPUs (AMD EPYC)."]}}